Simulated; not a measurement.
{"material": "amorphous SiO₂/largely crystalline HfO₂ with an oxide layer of 75% Sr and 25% V", "family": "dipole layers between amorphous silica and largely crystalline hafnia", "design": {"dopant": "V", "codopant": "Sr", "share": 75}, "added_cations_1e14_per_cm2": {"Sr": 5.44, "V": 1.81}, "method": "Learned potentials made this structure. NEP89 quenched the two films, and PET-MAD relaxed them, and then, with every mass set to 25 u, melted the middle of the stack at 5000 K, held it at 3200 K for 4.5 ps, cooled it to 1400 K in 9 ps and then to 100 K, and relaxed it. r²SCAN at 500 eV (PAW, Γ point, dipole correction) then relaxed it for up to 12 steps, towards 0.12 eV/Å. Atoms tagged 0 stayed where the potentials put them, and those tagged 2 moved as one body. The undoped stacks' and crystalline oxides' values were calculated beforehand in the DFT code, with the same PAW files. A threshold shift is the vacuum step of a blank, which is the same stack with a layer of HfO₂, less this stack's.", "check_against_measurements": "This method missed its check: for six elements, differences between mean shifts were 0.32 V off, where 0.25 was allowed and predicting no change gives 0.44. That supports a large change's direction, and not its size. The other quantities are unchecked. Measured with Sr alone, in other stacks: the most negative of five caps of unknown dose (Kirsch et al., Applied Physics Letters, 2008), whose shifts were 0.25 to 0.6 V in size (Sivasubramani et al., VLSI Symposium 2007). No measured shift was compared for V.", "limits": "There is no silicon channel, gate metal or fixed charge, and the layer was put at the interface by hand. The potentials have no explicit long-range electrostatics. PET-MAD's energies favour large dipoles more than r²SCAN's do, so it probably exaggerates differences between layers. The slab's free faces can set its gap. The melt's height is fixed by an assumed volume for each oxide, which the added thickness mostly repeats.", "note": "This is one small glass. Its step scatters from glass to glass by 0.6 to 1.2 V, depending on the layer, so only the mean of many is a prediction. A state's shares are as the DFT code divides it among the atoms, and another division would give other shares.", "zero_of_the_shifts": "The blank only adds HfO₂ to HfO₂, which should shift nothing, yet its vacuum step lies 0.26 ± 0.05 V from that of the stack with no layer, for an unknown cause. So the zero of these shifts is unsure by about that much, and those from the blank were mostly more negative than the measured ones.", "threshold_shift_of_all_cells_V": {"mean": -0.966, "standard_error": 0.083, "cells": 128, "mean_from_the_stack_with_no_layer": -0.702}, "r2SCAN": {"vacuum_step_hafnia_less_silica_eV": -2.015, "slab_gap_eV": 0.785, "highest_filled_state_shares": {"O": 0.95, "Si": 0.04, "Hf": 0.0, "V": 0.0, "Sr": 0.02}, "lowest_empty_state_shares": {"O": 0.25, "Si": 0.01, "Hf": 0.02, "V": 0.72, "Sr": 0.0}, "threshold_shift_V": 1.468, "largest_force_left_eV_per_angstrom": 0.079, "dopants": {"Sr": {"effective_coordination_number": 4.78, "oxygen_bond_angstrom": 2.509, "share_of_its_oxygens_on_Si": 0.32, "share_of_its_oxygens_on_Hf": 0.72}, "V": {"effective_coordination_number": 3.8, "oxygen_bond_angstrom": 1.745, "share_of_its_oxygens_on_Si": 0.22, "share_of_its_oxygens_on_Hf": 0.67}}, "Si_O_Si_bridges": 43, "oxygens_on_one_Si": 10, "O_O_bonds": 0}, "structure_from_the_learned_potentials": {"cell_angstrom": [10.5, 10.5, 29.0], "elements": "O O Si Si O O O O O Si O O O Si Si Si O O Si O Si O O Si O Si O Si O O O O O O O Si Si O Si O Si Si Si O O O Si Si O Si O O O O Si O O Si O O O O O O Si O O O O O Si O Hf O O O O Hf Hf Hf O O O O O Hf O Hf O Hf O O O O Hf Hf O O Hf O O O Hf Hf Hf O O O O Hf O O Hf O O Hf Hf O O O O O O O O Hf O Hf O O O O Hf O O O Hf Hf O Hf O O Hf O V O Sr Sr O O O O Sr O O O O O Sr V O Sr Sr", "tags": "0101110001010011111010110011101101100000001000010100000110111011010100112212122211112121211122221212111212221122211211221221111211121221222112121111111111111111111", "positions_angstrom": [[4.548, 9.423, 6.148], [9.804, 3.357, 9.259], [1.286, 8.733, 8.757], [0.58, 0.98, 9.761], [2.652, 1.056, 12.952], [3.441, 9.183, 11.488], [8.358, 1.677, 8.318], [8.595, 7.397, 7.612], [8.01, 4.345, 7.424], [6.072, 4.502, 11.076], [7.079, 8.586, 5.659], [9.618, 0.767, 10.473], [4.397, 6.359, 8.535], [4.321, 5.8, 7.039], [7.227, 7.424, 11.185], [4.794, 8.7, 12.201], [8.417, 7.961, 10.19], [3.25, 3.505, 16.575], [10.253, 4.589, 10.235], [0.946, 1.65, 8.3], [9.306, 7.15, 9.039], [2.76, 8.645, 8.07], [5.941, 1.309, 9.546], [8.486, 3.678, 12.602], [8.089, 6.135, 5.432], [7.242, 4.876, 6.079], [7.581, 7.804, 12.786], [4.7, 2.357, 9.496], [4.294, 7.569, 13.308], [6.336, 0.711, 5.176], [6.917, 5.871, 10.891], [3.88, 2.003, 10.827], [6.229, 2.314, 7.216], [3.226, 5.518, 14.158], [10.111, 7.544, 16.374], [0.662, 1.818, 6.69], [0.393, 9.435, 6.082], [3.767, 2.085, 8.15], [6.037, 2.273, 5.618], [2.039, 2.406, 6.114], [8.977, 3.139, 7.887], [6.831, 1.205, 8.216], [9.306, 0.723, 12.087], [0.237, 0.528, 5.784], [6.647, 10.227, 7.595], [4.456, 2.57, 5.477], [3.451, 2.866, 6.733], [7.258, 9.345, 13.401], [1.895, 8.942, 5.641], [2.611, 2.186, 11.782], [9.952, 2.892, 6.605], [6.951, 3.549, 5.107], [3.434, 4.455, 7.015], [9.718, 8.455, 5.489], [8.378, 7.651, 6.024], [5.341, 3.854, 9.756], [1.318, 1.876, 10.887], [3.227, 8.516, 6.496], [0.014, 10.397, 12.795], [8.105, 4.468, 13.938], [7.986, 10.35, 12.387], [3.613, 6.975, 6.168], [9.063, 2.148, 12.805], [9.615, 4.42, 11.728], [6.135, 9.835, 6.098], [9.252, 5.666, 9.529], [0.512, 7.299, 8.934], [7.625, 9.325, 14.987], [0.296, 9.447, 7.696], [5.799, 5.492, 6.473], [3.902, 4.333, 13.262], [1.242, 9.885, 9.968], [1.475, 0.047, 22.364], [5.31, 8.802, 21.884], [7.175, 7.413, 20.198], [0.106, 0.051, 23.836], [4.677, 3.418, 14.285], [9.312, 1.797, 23.464], [1.474, 7.048, 22.362], [9.312, 8.796, 23.466], [8.379, 4.401, 17.321], [7.086, 3.442, 11.728], [2.474, 7.012, 15.903], [6.698, 3.082, 20.18], [5.355, 7.05, 23.843], [3.844, 5.347, 16.146], [8.166, 0.047, 23.892], [3.634, 5.798, 20.091], [2.586, 1.797, 22.08], [0.879, 6.964, 17.649], [9.942, 3.07, 15.695], [4.022, 3.872, 19.643], [0.107, 7.05, 23.837], [8.166, 3.548, 23.891], [4.059, 8.796, 23.468], [6.723, 7.048, 22.369], [2.604, 9.313, 14.444], [0.059, 5.303, 21.879], [2.308, 3.573, 18.323], [7.834, 1.798, 22.08], [4.8, 4.952, 12.031], [6.972, 10.448, 20.307], [7.798, 1.571, 19.194], [1.474, 3.548, 22.363], [6.682, 10.4, 16.601], [8.166, 7.047, 23.893], [5.355, 0.049, 23.841], [7.835, 5.298, 22.079], [5.721, 5.552, 16.149], [4.714, 1.866, 19.761], [7.837, 8.797, 22.08], [5.355, 3.549, 23.843], [4.059, 5.297, 23.469], [0.54, 4.802, 17.681], [1.347, 3.509, 20.243], [4.059, 1.796, 23.47], [5.866, 8.932, 19.298], [9.514, 0.22, 19.528], [0.06, 8.802, 21.88], [5.308, 5.302, 21.885], [2.901, 1.738, 18.903], [0.106, 3.549, 23.835], [2.914, 3.548, 23.891], [9.964, 7.378, 19.166], [9.352, 2.866, 19.258], [0.546, 1.671, 19.733], [5.919, 1.382, 18.27], [6.724, 0.046, 22.369], [2.956, 5.67, 18.145], [8.223, 1.201, 17.183], [1.991, 7.027, 20.288], [2.914, 0.047, 23.891], [2.71, 8.963, 19.714], [0.059, 1.802, 21.878], [2.588, 8.798, 22.076], [1.498, 10.444, 20.328], [9.311, 5.297, 23.465], [6.723, 3.548, 22.369], [5.308, 1.803, 21.885], [1.842, 9.746, 12.608], [4.298, 10.222, 19.844], [2.913, 7.047, 23.89], [8.825, 8.771, 19.942], [2.587, 5.298, 22.078], [2.744, 7.552, 14.219], [5.758, 8.13, 11.021], [8.013, 6.495, 15.353], [3.514, 1.419, 15.27], [2.637, 3.614, 12.517], [1.285, 4.89, 10.257], [1.589, 7.574, 13.001], [4.416, 7.533, 19.611], [3.119, 6.241, 10.372], [1.709, 8.791, 18.03], [5.759, 1.059, 15.447], [5.672, 9.676, 13.146], [0.728, 2.134, 17.76], [7.819, 9.117, 18.234], [10.082, 10.024, 16.918], [9.849, 3.484, 17.236], [5.344, 9.188, 17.419], [6.79, 3.249, 15.607], [8.708, 5.206, 19.7]]}, "structure_after_r2SCAN": {"cell_angstrom": [10.5, 10.5, 29.0], "elements": "O O Si Si O O O O O Si O O O Si Si Si O O Si O Si O O Si O Si O Si O O O O O O O Si Si O Si O Si Si Si O O O Si Si O Si O O O O Si O O Si O O O O O O Si O O O O O Si O Hf O O O O Hf Hf Hf O O O O O Hf O Hf O Hf O O O O Hf Hf O O Hf O O O Hf Hf Hf O O O O Hf O O Hf O O Hf Hf O O O O O O O O Hf O Hf O O O O Hf O O O Hf Hf O Hf O O Hf O V O Sr Sr O O O O Sr O O O O O Sr V O Sr Sr", "tags": "0101110001010011111010110011101101100000001000010100000110111011010100112212122211112121211122221212111212221122211211221221111211121221222112121111111111111111111", "positions_angstrom": [[4.548, 9.423, 6.148], [9.814, 3.336, 9.247], [1.286, 8.733, 8.757], [0.57, 0.954, 9.734], [2.639, 0.842, 12.802], [3.457, 9.07, 11.38], [8.358, 1.677, 8.318], [8.595, 7.397, 7.612], [8.01, 4.345, 7.424], [6.147, 4.437, 10.91], [7.079, 8.586, 5.659], [9.611, 0.679, 10.405], [4.397, 6.359, 8.535], [4.321, 5.8, 7.039], [7.235, 7.365, 11.038], [4.827, 8.601, 12.064], [8.457, 7.951, 10.136], [3.53, 3.15, 16.321], [10.332, 4.555, 10.192], [0.946, 1.65, 8.3], [9.335, 7.122, 9.012], [2.76, 8.645, 8.07], [5.944, 1.255, 9.545], [8.569, 3.584, 12.478], [8.089, 6.135, 5.432], [7.242, 4.876, 6.079], [7.58, 7.66, 12.642], [4.711, 2.305, 9.465], [4.36, 7.397, 13.109], [6.336, 0.711, 5.176], [6.917, 5.833, 10.693], [3.885, 1.948, 10.785], [6.229, 2.314, 7.216], [3.398, 5.339, 14.009], [10.296, 7.192, 16.09], [0.662, 1.818, 6.69], [0.393, 9.435, 6.082], [3.767, 2.085, 8.15], [6.037, 2.273, 5.618], [2.039, 2.406, 6.114], [8.977, 3.139, 7.887], [6.831, 1.205, 8.216], [9.316, 0.604, 12.015], [0.237, 0.528, 5.784], [6.647, 10.227, 7.595], [4.456, 2.57, 5.477], [3.451, 2.866, 6.733], [7.291, 9.183, 13.271], [1.895, 8.942, 5.641], [2.6, 2.052, 11.722], [9.952, 2.892, 6.605], [6.951, 3.549, 5.107], [3.434, 4.455, 7.015], [9.718, 8.455, 5.489], [8.378, 7.651, 6.024], [5.392, 3.785, 9.622], [1.278, 1.874, 10.85], [3.227, 8.516, 6.496], [0.018, 10.255, 12.722], [8.166, 4.339, 13.821], [7.988, 10.237, 12.296], [3.613, 6.975, 6.168], [9.073, 2.036, 12.705], [9.75, 4.344, 11.699], [6.135, 9.835, 6.098], [9.312, 5.648, 9.537], [0.512, 7.299, 8.934], [7.771, 9.064, 14.816], [0.296, 9.447, 7.696], [5.799, 5.492, 6.473], [4.032, 4.141, 13.104], [1.264, 9.864, 9.979], [1.705, -0.431, 22.057], [5.54, 8.323, 21.578], [7.4, 6.947, 19.897], [0.336, -0.428, 23.53], [4.88, 3.216, 14.055], [9.542, 1.318, 23.158], [1.704, 6.569, 22.056], [9.542, 8.317, 23.16], [8.587, 3.979, 17.083], [7.211, 3.414, 11.535], [2.641, 6.754, 15.735], [6.939, 2.665, 19.924], [5.585, 6.572, 23.536], [4.039, 5.048, 15.957], [8.396, -0.432, 23.586], [3.848, 5.318, 19.804], [2.817, 1.319, 21.774], [1.031, 6.551, 17.367], [10.072, 2.658, 15.38], [4.234, 3.406, 19.313], [0.337, 6.571, 23.531], [8.396, 3.069, 23.585], [4.289, 8.317, 23.161], [6.953, 6.569, 22.062], [2.675, 9.106, 14.308], [0.289, 4.824, 21.573], [2.492, 3.143, 18.0], [8.065, 1.319, 21.774], [4.867, 4.814, 11.875], [7.207, 9.953, 20.007], [8.036, 1.152, 18.984], [1.704, 3.069, 22.057], [6.839, 10.109, 16.413], [8.396, 6.568, 23.587], [5.585, -0.43, 23.535], [8.065, 4.82, 21.773], [5.898, 5.289, 16.04], [4.867, 1.39, 19.482], [8.067, 8.318, 21.774], [5.585, 3.07, 23.536], [4.289, 4.818, 23.162], [0.746, 4.366, 17.332], [1.585, 3.048, 19.944], [4.29, 1.317, 23.163], [6.073, 8.446, 18.993], [9.742, -0.227, 19.247], [0.29, 8.323, 21.574], [5.539, 4.823, 21.579], [3.064, 1.274, 18.596], [0.336, 3.07, 23.529], [3.144, 3.07, 23.585], [10.143, 6.897, 18.879], [9.599, 2.416, 18.994], [0.799, 1.2, 19.417], [6.13, 0.96, 18.043], [6.954, -0.432, 22.063], [3.106, 5.248, 17.886], [8.443, 0.834, 16.974], [2.207, 6.558, 19.998], [3.144, -0.432, 23.585], [2.918, 8.482, 19.432], [0.289, 1.324, 21.572], [2.818, 8.319, 21.77], [1.739, 9.976, 20.036], [9.541, 4.818, 23.159], [6.953, 3.069, 22.062], [5.538, 1.324, 21.578], [1.826, 9.525, 12.487], [4.514, 9.752, 19.552], [3.144, 6.568, 23.584], [9.029, 8.329, 19.632], [2.817, 4.819, 21.772], [2.848, 7.329, 14.07], [5.797, 8.116, 10.862], [8.102, 6.328, 15.197], [3.756, 1.121, 14.966], [2.684, 3.44, 12.518], [1.366, 4.83, 10.161], [1.649, 7.374, 12.872], [4.64, 7.041, 19.3], [3.154, 6.21, 10.368], [1.86, 8.359, 17.793], [5.994, 0.788, 15.222], [5.693, 9.527, 13.073], [0.922, 1.718, 17.431], [8.032, 8.664, 17.923], [10.256, 9.65, 16.562], [10.034, 3.046, 16.928], [5.533, 8.788, 17.137], [6.971, 2.982, 15.407], [8.918, 4.747, 19.423]]}, "run_times": ["melt and quench of 2 cells with the learned potential PET-MAD, 64 runs (163 atoms): 2,560 to 5,248 s each on 4 vCPUs (AMD EPYC, Intel Xeon).", "r²SCAN relaxation, 128 runs (163 atoms): 107 to 1,574 s each on 16 vCPUs (AMD EPYC, Intel Xeon).", "HSE06 single point, 4 runs (163 atoms): 439 to 1,027 s each on 16 vCPUs (AMD EPYC, Intel Xeon)."]}